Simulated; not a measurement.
{"molecule": "Mo(CO)5(OH2)", "what": "The cross section and rate for the ionisation of aquapentacarbonylmolybdenum by electrons, with its polarisability, in the gas", "formula": "C5H2MoO6", "ligands": {"CO": "carbonyl", "OH2": "aqua"}, "about": "Each species is calculated as one molecule in vacuum, in its lowest form found. Molecules are chosen to fill series, and some have never been made.", "series": ["The ions of M(CO)5(OH2), in the gas", "The ions of Mo(CO)5L (L neutral), in the gas"], "method": {"structure": "The lowest form found of the neutral, a singlet, from starts that the learned potential OrbMol-v2 proposed. It was relaxed in ωB97X-D3(BJ), in PySCF.", "cross_section": "The binary-encounter-Bethe (BEB) model of Kim and Rudd (Phys. Rev. A 50, 3954), a formula with no fitted constant, on the binding and kinetic energies of Hartree–Fock orbitals from PySCF 2.15.1. Those are in def2-TZVP. The level with the largest share (100%) of the orbital that ωB97X-D3(BJ)'s ion lacks is moved to ωB97M-V's vertical ionisation energy, as is any that lies above that, and the others keep Hartree–Fock's energies, which are often too deep. The rates depend strongly on those levels, so they're rougher than the peak. It's the total over all the ions that a collision gives, but leaves out excitation followed by autoionisation. Orbitals of like energies are listed together. Atoms beyond Ne have that basis uncontracted, and SBKJC core potentials, after Huo and Kim (Chem. Phys. Lett. 319, 576). Ionisation from those cores is left out.", "on_G₀W₀'s_levels": "The same sum, on ωB97X-D3(BJ)'s orbitals in that basis, with their binding energies from PySCF's G₀W₀ (density-fitted, by analytic continuation), and with no level moved. Each estimates a band of the photoelectron spectrum, without spin–orbit coupling, though beyond about 20 eV a real band often breaks up into satellites. Levels that DFT puts deeper than 40 eV only keep DFT's energies, and are marked so. A level's make-up is Löwdin's, in the free atoms' orbitals.", "dipole_and_polarisability": "ωB97M-V without its VV10 term, in PySCF, with all electrons in x2c-TZVPPall and diffuse functions. The polarisability is the electronic part alone, from the dipole in small static fields."}, "checks_against_measurements": ["On 1 measured peak cross section of a transition metal's compound, BEB on Hartree–Fock's levels is off by 0.30 Å² (2.0%), but that is too few to judge. BEB on G₀W₀'s levels is off by 9.7%.", "The rates, and the cross sections away from the peak, aren't checked.", "On 23 measured first photoelectron bands of transition metals' compounds (mostly closed shells), G₀W₀ is off by a mean of 0.25 eV (2.6%) and at most 0.7 eV, which passes the limit of 5% that was set beforehand. Their deeper levels aren't checked.", "On 16 measured polarisabilities (of hydrides, halides, three metallocenes and OsO4), ωB97M-V is off by a mean of 0.31 Å³ (3.6%), which passes the limit of 6% that was set beforehand, as do its trends. It had no case like this one, so this counts as unchecked."], "doubts": ["Some of these results are doubtful; see the notes after them."], "vertical_ionisation_energy_eV": {"ωB97M-V": 7.6, "PBE0-D3(BJ)": 7.92, "r²SCAN-D4": 8.03, "B2GP-PLYP-D3(BJ)": 8.01}, "Hartree–Fock_orbitals_[binding_eV,kinetic_eV,electrons]": [[8.3, 45.7, 4, "moved to the ionisation energy"], [8.5, 43.5, 2], [15.7, 53.8, 6], [16.5, 53.9, 6], [17.2, 53.2, 8], [17.5, 50.1, 10], [18.3, 53.6, 2], [18.9, 52.7, 2], [20.9, 67.8, 2], [21.7, 66.5, 4], [21.7, 70.3, 2], [21.8, 56.3, 2], [22.3, 61.1, 2], [39.0, 71.6, 2], [39.8, 76.8, 2], [40.9, 77.5, 8], [49.6, 49.0, 6], [80.7, 32.6, 2], [309.3, 436.2, 10], [561.7, 794.4, 12]], "BEB_cross_section_Å²": {"8 eV": 0.156, "10 eV": 1.22, "12 eV": 2.29, "15 eV": 3.57, "20 eV": 6.47, "30 eV": 12.7, "50 eV": 18.5, "70 eV": 20.5, "100 eV": 20.8, "200 eV": 17.6, "500 eV": 10.9, "1000 eV": 6.75}, "its_peak": {"eV": 89, "Å²": 20.9}, "BEB_rate_coefficient_for_Maxwellian_electrons_m³_per_s": {"kT = 2 eV": {"value": 1.2e-15, "with_the_methods'_highest_and_lowest_ionisation_energies": [9.7e-16, 1.2e-15]}, "kT = 3 eV": {"value": 6.3e-15, "with_the_methods'_highest_and_lowest_ionisation_energies": [5.4e-15, 6.3e-15]}, "kT = 5 eV": {"value": 3e-14, "with_the_methods'_highest_and_lowest_ionisation_energies": [2.7e-14, 3e-14]}, "kT = 10 eV": {"value": 1.4e-13, "with_the_methods'_highest_and_lowest_ionisation_energies": [1.3e-13, 1.4e-13]}}, "on_G₀W₀'s_levels": {"G₀W₀_levels_[binding_eV,kinetic_eV,electrons,make-up]": [[7.6, 48.5, 4, "66% Mo 4d, 22% O 2p"], [8.0, 46.8, 2, "63% Mo 4d, 23% O 2p"], [13.5, 53.2, 2, "40% C 2s, 27% C 2p"], [13.6, 56.8, 4, "50% O 2p, 25% C 2s"], [14.6, 54.4, 6, "61% O 2p, 24% C 2p"], [15.0, 50.7, 2, "31% Mo 4d, 23% O 2p"], [15.5, 53.4, 14, "66% O 2p, 29% C 2p"], [15.9, 51.5, 4, "54% O 2p, 26% C 2p"], [16.7, 56.8, 2, "68% O 2p"], [17.8, 67.3, 2, "49% O 2p, 20% C 2s"], [18.5, 70.3, 6, "56% O 2p, 21% O 2s"], [18.9, 58.2, 2, "33% O 2p, 28% C 2s"], [20.5, 50.0, 2, "69% O 2p, 27% H 1s"], [33.4, 78.0, 2, "58% O 2s"], [34.3, 77.4, 10, "60% O 2s"], [44.3, 49.3, 6, "96% Mo 4p", "DFT's"], [71.3, 32.9, 2, "93% Mo 4s", "DFT's"], [282.7, 435.4, 10, "99% C 1s", "DFT's"], [525.0, 793.7, 12, "100% O 1s", "DFT's"]], "BEB_cross_section_Å²": {"8 eV": 0.139, "10 eV": 1.27, "12 eV": 2.32, "15 eV": 3.82, "20 eV": 8.31, "30 eV": 15.6, "50 eV": 22.1, "70 eV": 24.1, "100 eV": 24.2, "200 eV": 20.2, "500 eV": 12.4, "1000 eV": 7.66}, "its_peak": {"eV": 85, "Å²": 24.4}, "BEB_rate_coefficient_for_Maxwellian_electrons_m³_per_s": {"kT = 2 eV": 1.3e-15, "kT = 3 eV": 7e-15, "kT = 5 eV": 3.5e-14, "kT = 10 eV": 1.6e-13}, "agreement": "Its first level, at 7.59 eV, is within 1% of ωB97M-V's vertical ionisation energy without its spin–orbit shift. Its peak is 17% above that on Hartree–Fock's levels, and its rate at kT = 3 eV is 11% above theirs."}, "in_ωB97M-V": {"dipole_moment_D": 5.7, "mean_polarisability_Å³": 19.9}, "atoms_in_ωB97X-D3(BJ)_Å": "Mo 0.000 0.000 0.000; C -0.821 0.946 -1.506; O -1.304 1.502 -2.393; C -0.176 1.715 1.133; O -0.297 2.693 1.710; C -1.886 -0.573 0.584; O -2.961 -0.854 0.851; C 1.824 0.638 -0.680; O 2.810 1.024 -1.112; C 0.145 -1.657 -1.190; O 0.201 -2.550 -1.903; O 0.958 -1.109 1.853; H 0.676 -2.028 1.931; H 1.922 -1.132 1.830", "notes_on_the_results": {"doubts": ["ωB97M-V lies 0.32 eV outside the other functionals' range for the vertical ionisation energy, so the main value is unsure. In smaller compounds of transition metals where it did so, CCSD(T) usually lay towards the others."]}, "run_times": ["ωB97X-D3(BJ) relaxations of a neutral species, with its vibrations, and its single points in four functionals and with spin–orbit coupling, and its ions at that structure, its Hartree–Fock orbitals and its dipole in small fields, in PySCF (14 atoms): 1,352 s on 16 vCPUs (Intel Xeon).", "ωB97X-D3(BJ) single points of a neutral and its cation, with the neutral's Hartree–Fock orbitals and G0W0 levels, in PySCF (14 atoms): 344 s on 16 vCPUs (AMD EPYC)."]}